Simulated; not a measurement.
{"formula": "Pd8CuAs2", "space_group": "Cm", "property": "relaxed structure and formation energy", "method": {"name": "r²SCAN", "program": "dft", "known_error": "On alloys and other crystals with few anions or none in our tests, it missed measured formation enthalpies by 0.05 eV per atom and volumes by 1.5% on average. Its competing phases and elements may have used any of our builds. Put on one zero, their energies agreed within 0.13 meV per atom in nine of ten, but about one magnetic run in fifty ended in another state."}, "notes": ["A learned potential took the relaxation's first steps, and DFT finished it. No distortion of lower symmetry was looked for, except any that an order of spins or orbitals brings, so the crystal may be unstable against one.", "The hull is built from a list of measured and predicted phases of these elements, in the same method. Most of those were relaxed by a learned potential and then loosely by DFT, which in a few left the potential's cell as it was.", "In our tests the cohesive energies of 22 transition metals missed by 0.4 eV per atom on average, and a compound carries its elements' errors in proportion.", "The states at the Fermi level are averaged over about 0.1 eV.", "A label such as Pd1 counts that element's sites, in the structure's order.", "The formation energy is relative to fcc Pd (ferromagnetic in r²SCAN, unlike the real metal; the moments lower that metal by about 10 meV per Pd atom), fcc Cu and black As (not its usual form).", "Our list of phases has no other structure of this formula, so none was compared."], "structure": {"cell": {"a": 6.95, "b": 12.671, "c": 4.688, "beta": 126.19}, "sites": [["Pd", "2a", 0, 0, 0], ["Pd", "2a", 0.2319, 0, 0.7151], ["Pd", "4b", 0.1075, 0.3854, 0.7724], ["Pd", "4b", 0.39, 0.1936, 0.0719], ["Pd", "4b", 0.4004, 0.3306, 0.5483], ["Cu", "2a", 0.6422, 0, 0.3066], ["As", "4b", 0.1783, 0.16, 0.359]], "relaxed_in": "r²SCAN", "before_relaxation": {"source": "a calculated one from the Alexandria database", "space_group": "Cm", "cell": {"a": 7.037, "b": 12.841, "c": 4.709, "beta": 126.01}, "sites": [["Pd", "2a", 0, 0, 0], ["Pd", "2a", 0.2347, 0, 0.7174], ["Pd", "4b", 0.1094, 0.3852, 0.7684], ["Pd", "4b", 0.3935, 0.1947, 0.0687], ["Pd", "4b", 0.4043, 0.3304, 0.5491], ["Cu", "2a", 0.648, 0, 0.3044], ["As", "4b", 0.1815, 0.1598, 0.357]]}}, "values": {"formation_energy_eV_per_atom": -0.25, "energy_above_hull_meV_per_atom": 48, "cohesive_energy_eV_per_atom": 4.11, "band_gap_eV": 0.0, "states_at_fermi_level_per_eV_per_atom": 0.44, "unenhanced_sommerfeld_coefficient_mJ_per_K2_per_mol_of_atoms": 1.05, "density_g_per_cm3": 10.61, "volume_Å3_per_atom": 15.15, "magnetic_order": "none", "dimensions_of_bonding": 3, "is_polar": true, "nearest_neighbours_Å": {"Pd–As": 2.45, "Pd–Cu": 2.55}, "neighbours": {"Pd1": "2 As at 2.45 Å, 6 Pd at 2.63 to 2.80 Å and 1 Cu at 2.68 Å", "Pd2": "2 As at 2.51 Å, 1 Cu at 2.55 Å and 8 Pd at 2.63 to 2.90 Å", "Pd3": "1 As at 2.48 Å, 9 Pd at 2.69 to 3.02 Å and 2 Cu at 2.75 and 2.78 Å [1 more As at 3.28 Å]", "Pd4": "3 As (1 at 2.47, 1 at 2.55 and 1 at 2.78 Å), 8 Pd at 2.79 to 3.04 Å and 1 Cu at 2.83 Å", "Pd5": "3 As (1 at 2.50, 1 at 2.56 and 1 at 3.09 Å), 1 Cu at 2.59 Å and 9 Pd at 2.80 to 3.04 Å", "Cu": "10 Pd at 2.55 to 2.83 Å", "As": "9 Pd at 2.45 to 3.09 Å"}, "lowest_mixture_of_other_formulas": [{"formula": "Pd3As", "space_group": "I-4", "share_of_atoms": 0.545, "formation_energy_eV_per_atom": -0.368, "structure_is_from": "the Materials Project"}, {"formula": "Pd5As", "space_group": "C2/m", "share_of_atoms": 0.273, "formation_energy_eV_per_atom": -0.273, "structure_is_from": "the Materials Project"}, {"formula": "PdCu", "space_group": "Pm-3m", "share_of_atoms": 0.182, "formation_energy_eV_per_atom": -0.124, "structure_is_from": "the Materials Project"}], "energy_above_that_mixture_meV_per_atom": 48}, "notes_on_the_results": {"notes": ["Through their 2 As, Pd1 and Pd2 each share an edge with 1 Pd, and corners with 14 Pd (Pd–As–Pd 59 to 156°). Through its 1 As, Pd3 shares corners with 8 Pd (Pd–As–Pd 64 to 145°). Through their 3 As, Pd4 and Pd5 each share edges with 3 Pd, and corners with 18 Pd (Pd–As–Pd 59 to 168°). That count leaves out Cu.", "No lower state came from starting with parallel spins."]}, "run_times": {"relaxation_and_ground_state": ["The learned potential PET-MAD, first guess at the structure, which DFT may not use (11 atoms): 16 s on 4 vCPUs (AMD EPYC).", "r²SCAN single point, 2 runs (11 atoms): 34 s (63 k-points, spin-polarised) and 39 s (192 k-points, light settings) on 4 vCPUs (Intel Xeon).", "r²SCAN single point, 3 runs (11 atoms): from 9 s (192 k-points, spin-polarised, light settings) to 36 s (528 k-points) on 16 vCPUs, summing to 61 s.", "r²SCAN relaxation (11 atoms, 216 k-points, 6 steps): 17 s on 16 vCPUs (AMD EPYC).", "r²SCAN single point with band energies (11 atoms, 270 k-points, bands at 384 k-points): 58 s on 16 vCPUs (Intel Xeon).", "Together these used 42 vCPU-minutes."]}}